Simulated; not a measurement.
{"material": "amorphous P₅Te₅₂Se₄₃", "nominal_atomic_percent": {"P": 5.0, "Se": 43.0, "Te": 52.0}, "how_its_cells_were_made": "A learned potential (a NEP) cooled 6 melts of about 100 atoms (starting temperature 1200 K) at 0.7 K/ps, under 0.3 GPa, and another, PET-MAD, annealed them. VASP, in r²SCAN+rVV10 without spin, then relaxed each glass's atoms and volume at 0 K. The melts were cooled under a load, which was chosen to bring six trial glasses near their measured densities. So fast a quench leaves more disorder than a real glass has, and the composition may really crystallise or unmix.", "cell": "Number 1 of 6. One cell's values scatter about the glass's.", "atoms_in_the_cell": {"P": 4, "Se": 43, "Te": 52}, "structure": {"method": "A learned potential's quench, last relaxed in r²SCAN+rVV10 by our DFT code.", "cubic_cell_side_angstrom": 14.975, "positions_angstrom": {"P": [[4.18, 5.17, 4.95], [11.7, 11.22, 1.23], [9.59, 6.2, 6.32], [6.88, 4.26, 6.9]], "Se": [[8.44, 5.43, 8.11], [5.15, 0.48, 13.65], [1.97, 4.32, 14.61], [5.14, 5.75, 6.95], [2.71, 3.72, 8.75], [9.77, 12.13, 1.58], [9.14, 11.89, 10.69], [14.81, 8.7, 12.81], [14.43, 1.56, 2.02], [6.34, 14.1, 8.11], [9.42, 7.86, 10.41], [11.03, 7.53, 7.15], [0.49, 3.35, 11.12], [4.42, 3.01, 4.66], [12.28, 9.73, 2.77], [3.61, 1.8, 12.44], [12.49, 4.13, 6.17], [10.13, 3.0, 11.18], [13.91, 4.27, 4.28], [4.49, 12.28, 13.17], [11.53, 3.14, 1.71], [10.69, 1.67, 0.06], [1.35, 9.21, 4.78], [13.35, 7.67, 11.07], [4.94, 6.32, 3.28], [10.29, 1.0, 5.65], [6.55, 2.95, 8.79], [13.37, 8.47, 14.63], [11.7, 4.77, 11.41], [0.85, 14.91, 1.21], [1.53, 0.5, 4.99], [8.77, 6.79, 12.45], [2.08, 5.78, 5.32], [1.19, 6.14, 0.95], [0.63, 10.46, 2.94], [3.83, 10.0, 12.84], [11.58, 10.02, 14.22], [10.86, 13.57, 11.0], [10.4, 4.4, 5.16], [14.74, 1.21, 7.86], [13.37, 12.66, 1.03], [8.03, 6.83, 4.86], [2.86, 8.21, 10.1]], "Te": [[0.58, 14.12, 12.35], [12.73, 0.97, 13.53], [1.22, 7.67, 8.21], [5.0, 12.76, 6.49], [7.37, 0.71, 12.31], [7.76, 1.73, 2.39], [13.42, 2.31, 9.62], [0.49, 13.17, 3.97], [14.01, 1.0, 4.58], [4.38, 1.74, 8.25], [2.39, 13.41, 7.7], [13.82, 4.26, 12.82], [12.3, 13.19, 13.5], [4.97, 5.26, 11.43], [2.57, 6.53, 12.03], [6.92, 14.23, 1.34], [14.34, 12.16, 6.52], [6.21, 9.89, 3.74], [9.83, 7.25, 1.09], [11.87, 12.0, 5.19], [7.93, 5.34, 1.63], [14.75, 12.12, 10.61], [1.16, 3.68, 6.76], [13.97, 9.11, 9.09], [3.01, 12.11, 3.37], [6.53, 7.83, 13.11], [9.95, 8.43, 3.64], [2.02, 10.0, 14.67], [7.84, 9.89, 14.57], [8.68, 13.93, 14.21], [3.23, 3.39, 2.0], [6.59, 9.3, 7.87], [12.72, 13.21, 9.11], [10.55, 1.96, 8.9], [2.5, 0.3, 10.68], [7.8, 1.24, 5.07], [3.4, 0.74, 1.43], [10.27, 13.65, 6.75], [14.12, 8.18, 5.61], [10.86, 9.88, 10.83], [7.69, 12.03, 4.87], [4.48, 14.43, 4.19], [8.9, 10.24, 6.65], [13.48, 6.65, 3.41], [5.73, 10.69, 1.17], [6.64, 10.17, 10.46], [5.29, 12.92, 10.7], [7.86, 3.71, 14.27], [3.2, 11.47, 9.49], [12.07, 5.35, 0.61], [3.03, 7.89, 1.24], [5.16, 4.31, 14.07]]}}, "density": {"method": "The volume that VASP's r²SCAN+rVV10 gave after the learned potential's quench.", "known_error": "It was about 4% under the measured density in 32 chalcogenide glasses and films.", "g_per_cm3": 5.02}, "thermal_conductivity": {"method": "Calculated by the harmonic theory of Allen and Feldman, in r²SCAN+rVV10 without spin, by our plane-wave PAW DFT code. That relaxed the cell's atoms again at its volume, to 0.003 eV/Å, and found its force constants by perturbation theory, at 300 eV and Γ. They were interpolated to 4×4×4 wavevectors. The long-ranged forces of the Born charges are left out in this cell, where the filled and empty levels at that k-point, which may be a defect's, lie within 0.5 eV, and the levels there are smeared by 0.05 eV. A mode's diffusivity sums its couplings to the others by the heat flux, and we gave that sum's delta function a Gaussian's standard deviation of 0.28 meV, which is four spacings of the lower half of the modes. The modes have Bose–Einstein statistics, and the structure is frozen at every temperature. Anharmonicity, the long free paths of sound waves, any electrons' heat and a film's interfaces are left out.", "known_error": "It usually reads low, and it failed its check on changes. For about 35 chalcogenide glasses and films at room temperature, it gave a median of about 0.75 of the measured value, and 0.6 to 1.15 for eight in ten. Most bulk selenides read about 0.7, as did Ge₂Sb₂Te₅, the best-measured film, while one laboratory's films and two Te-rich glasses mostly read high. It followed the changes among bulk Ge–Ga–Se glasses, but among like tellurides it did worse than assuming none. Other temperatures are unchecked, and many such glasses soften or crystallise below 600 K.", "at_300_k_w_per_m_k": 0.134, "along_x_y_and_z_at_300_k_w_per_m_k": [0.132, 0.139, 0.132], "by_temperature_w_per_m_k": {"100 K": 0.128, "150 K": 0.131, "200 K": 0.133, "250 K": 0.134, "300 K": 0.134, "400 K": 0.135, "500 K": 0.135, "600 K": 0.135}}, "run_times": ["r²SCAN+rVV10 relaxation, perturbation theory and Allen–Feldman sums in our DFT code (99 atoms): 3,059 s on 16 vCPUs (AMD EPYC)."]}